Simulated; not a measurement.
{"formula": "HfGeO4", "space_group": "I4_1/a", "property": "the thermal expansion, the Grüneisen parameter, and the volume and bulk modulus when warm", "method": {"name": "quasi-harmonic phonons, starting from the crystal as relaxed in r²SCAN", "program": "The DFT code; the learned potential PET-OMAD; the learned potential PET-MAD; the learned potential PET-OMat", "settings": {"functional": "PBEsol", "axes": false}, "run_in": "PBEsol", "by_quantity": ["bulk modulus: PBEsol, Reuss's bound at 300 K, on the crystal relaxed again in that", "Grüneisen parameter: PBEsol, quasi-harmonic to first order, at 300 K, on the crystal relaxed again in that", "heat capacity: PBEsol, quasi-harmonic to first order, at constant pressure, with the electrons' part, if any, at 300 K, on the crystal relaxed again in that", "linear thermal expansion: PBEsol, quasi-harmonic to first order, at 300 K, on the crystal relaxed again in that; a mean over directions", "mean linear thermal expansion: PBEsol, quasi-harmonic to first order, on the crystal relaxed again in that; a mean over directions"], "in_general": "Phonons at a few wavevectors are calculated with the crystal pulled and pushed, after relaxing it in the chosen functional. Grüneisen's relation gives the expansion, at the volume of 0 K. Further anharmonicity and magnetic disorder are left out. For 50 simple crystals at 300 K, PBEsol and r²SCAN were typically 5–10% off measurement, and one time in ten a quarter off (Adachi, 2009; Corruccini and Gniewek, 1961; others). The DFT code gives the forces and stresses. Our own scripts take the compliance and the phonons by finite differences, and sum over the modes. Learned potentials, on structures that they relaxed, usually guide the choice of wavevectors and swelling.", "caveats": ["Learned potentials only chose its wavevectors and screened its stability.", "This first-order formula was chosen here over the full quasi-harmonic one because it matched measured expansions better, and this crystal may have been among those compared."]}, "caution": "Some of these results are doubtful; see the notes after them.", "values": {"mean_linear_thermal_expansion_at_300_K_by_PBEsol_in_10⁻⁶/K": 4.9, "mean_linear_thermal_expansion_from_300_to_1000_K_by_PBEsol_in_10⁻⁶/K": 6.3, "mean_Grüneisen_parameter_at_300_K_by_PBEsol": 1.13, "thermal_pressure_coefficient_at_300_K_by_PBEsol_in_MPa/K": 3.28, "Reuss_bulk_modulus_at_300_K_by_PBEsol_in_GPa": "221.1 (and 229.3 at 0 K without vibrations)", "heat_capacity_at_constant_pressure_at_300_K_by_PBEsol_in_J/(K·mol_of_atoms)": 18.3, "volume_at_300_K_with_vibrations_by_PBEsol_in_Å³_per_atom": "10.38 (and 10.29 without them)", "mean_linear_thermal_expansion_at_300_K_in_the_full_quasi-harmonic_approximation_by_PBEsol_in_10⁻⁶/K": 5.0, "share_of_the_positive_part_of_the_expansion_at_300_K_that_modes_with_a_negative_Grüneisen_parameter_cancel_by_PBEsol_in_%": 0}, "structure": {"origin_choice": 2, "cell": {"a": 4.854, "c": 10.52}, "sites": [["Hf", "4a", 0, 0.25, 0.125], ["Ge", "4b", 0, 0.25, 0.625], ["O", "16f", 0.1725, 0.0183, 0.2933]], "relaxed_in": "r²SCAN", "starting_structure": "a measured one from the Crystallography Open Database"}, "notes_on_the_results": {"notes": ["Thermal expansion, quasi-harmonic to first order, in the DFT code with PBEsol, after relaxing the crystal again in that method, to 10.29 Å³ per atom. The phonons are frozen waves at one special wavevector, in a supercell of 24 atoms, with the crystal pulled and pushed by up to 0.8%. The wavevectors were chosen by the learned potentials PET-OMAD and PET-MAD, which give 5.2 and 4.8 × 10⁻⁶/K for the mean coefficient, on structures that the potentials relaxed and DFT didn't. In our tests such a set typically missed a denser one's mean coefficient by 1%, and one time in ten by 4%.", "At 300 K the mean linear coefficient is 4.9 × 10⁻⁶/K. The mean coefficient is 1.6 at 100 K, 3.6 at 200 K, 5.6 at 400 K, 6.1 at 500 K, 6.5 at 700 K, 6.8 at 1000 K and 6.9 at 1300 K, and averages 6.3 from 300 to 1000 K. The modes and the stiffness are kept as at 0 K, so a real crystal's coefficient usually rises further when hot.", "At 300 K the coefficient is the mean Grüneisen parameter, 1.13, times the heat capacity, 2.92 J/(K cm³), over three times the bulk modulus, 223.3 GPa by Reuss's bound, all at the volume that zero-point motion gives at 0 K. The first two multiply to the thermal pressure coefficient, by which the pressure rises at fixed volume: 3.28 MPa/K. The full quasi-harmonic approximation, which lets the crystal soften as it swells and here, as a simplification, takes each frequency as a straight line in the strain, gives 5.0 × 10⁻⁶/K, and in insulators tends to overshoot.", "The lowest third of the modes, at 171 cm⁻¹ on average and with 42% of their kinetic energy on Hf, have a Grüneisen parameter of 0.91, and add 1.7 × 10⁻⁶/K to the mean coefficient. For the middle third (363 cm⁻¹, 79% on O) those are 1.25 and 1.9, and for the highest (657 cm⁻¹, 93% on O) 1.35 and 1.3. In our test, a finer set of wavevectors typically moved such a parameter by under 0.1, but by up to 0.4, and a frequency by up to 6%. No mode at these wavevectors has a negative Grüneisen parameter.", "Zero-point motion changes the static crystal's volume by +0.64%, and warming to 300 K by a further +0.23%, which makes 10.38 Å³ per atom. That takes the bulk modulus from the static crystal's 229.3 GPa to 221.1. The heat capacity at 300 K is 18.2 J/(K·mol of atoms) at constant volume, and 18.3 at constant pressure.", "The calculated modes' frequencies follow, in cm⁻¹ at the volume of 0 K, with each one's Grüneisen parameter under an even pressure in brackets. At q = (1/2, 1/2, 0): 2 × 105 (1.26), 2 × 116 (1.24), 2 × 142 (0.89), 2 × 182 (1.00), 2 × 224 (0.34), 2 × 258 (0.65), 2 × 261 (1.40), 2 × 273 (0.57), 2 × 352 (1.26), 2 × 370 (0.95), 2 × 434 (1.87), 2 × 487 (1.65), 2 × 515 (1.32), 2 × 537 (1.34), 2 × 663 (1.49), 2 × 692 (1.43), 2 × 763 (1.25), 2 × 773 (1.27). Here q is in the reciprocal axes of the conventional cell.", "In DFT the crystal is stable at the wavevectors that were calculated, near the volume that zero-point motion gives it, and hasn't been tested elsewhere. It is stable throughout the zone in the learned potentials PET-OMAD, PET-MAD and PET-OMat, on structures that the potentials relaxed and DFT didn't. Left out are defects, melting and other changes of phase, and any anharmonicity beyond the modes' shift with strain."], "on_the_method": {"caveats": ["The wavevectors were chosen by the learned potentials PET-OMAD and PET-MAD, which give 5.2 and 4.8 × 10⁻⁶/K for the mean coefficient, on structures that the potentials relaxed and DFT didn't. In our tests such a set typically missed a denser one's mean coefficient by 1%, and one time in ten by 4%.", "For the middle third (363 cm⁻¹, 79% on O) those are 1.25 and 1.9, and for the highest (657 cm⁻¹, 93% on O) 1.35 and 1.3. In our test, a finer set of wavevectors typically moved such a parameter by under 0.1, but by up to 0.4, and a frequency by up to 6%."]}}, "run_times": {"this_calculation": ["PBEsol single point, 34 runs: from 5 s (12 atoms, 75 k-points) to 20 s (24 atoms, 48 k-points) on 4 vCPUs (AMD EPYC), summing to 6.9 min.", "PBEsol relaxation (12 atoms, 75 k-points, 5 steps): 7 s on 4 vCPUs (AMD EPYC).", "The learned potential PET-OMAD, relaxation, and quasi-harmonic phonons in supercells (12-atom unit cell): 44 s on 4 vCPUs (AMD EPYC).", "The learned potential PET-MAD, relaxation, and quasi-harmonic phonons in supercells (12-atom unit cell): 63 s on 4 vCPUs (AMD EPYC).", "The learned potential PET-OMat, relaxation, and quasi-harmonic phonons in supercells (12-atom unit cell): 47 s on 4 vCPUs (AMD EPYC).", "Together these used 38 vCPU-minutes."]}}